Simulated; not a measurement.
{"formula": "ZnCrSiO5", "space_group": "P-1", "property": "electric field gradients and quadrupole couplings", "method": {"name": "r²SCAN+U (U = 1 eV on Cr)", "program": "dft", "known_error": "In our tests on 74 crystals, none a known magnet or with a U, 83 quadrupole couplings lay typically 10% from the measured ones, but small ones can be far off, and in four salts with nearly degenerate d orbitals Fe's Mössbauer splittings were mostly 1.6 to 3 times too large."}, "notes": ["The gradients are for atoms at rest. Vzz is the tensor's principal value of largest size. A coupling is the size of eQVzz/h, for the isotope's tabulated quadrupole moment Q (Stone, IAEA, INDC(NDS)-0833, 2021). A site's number counts its element's sites in the structure's order.", "The gradients are those of the magnetic state, whose order, uneven filling of the orbitals or slight distortion can give a site a gradient or an asymmetry that the structure's symmetry forbids. Where it makes a site's atoms differ, the largest is given. An NQR line leaves out the hyperfine field of that order, which would split it.", "The remaining notes are on the crystal's structure and ground state.", "r²SCAN+U can choose the wrong magnetic order, or give one to a crystal that really has none."], "caution": "Some of these results are doubtful; see the notes after them.", "structure": {"cell": {"a": 5.247, "b": 5.332, "c": 6.948, "alpha": 107.31, "beta": 107.8, "gamma": 98.52}, "sites": [["Zn", "2i", 0.2626, 0.6344, 0.2412], ["Cr", "1a", 0, 0, 0], ["Cr", "1b", 0, 0, 0.5], ["Si", "2i", 0.3206, 0.6314, 0.7471], ["O", "2i", 0.0868, 0.938, 0.256], ["O", "2i", 0.1305, 0.6715, 0.8958], ["O", "2i", 0.2278, 0.7483, 0.554], ["O", "2i", 0.32, 0.3082, 0.6546], ["O", "2i", 0.3495, 0.2483, 0.1063]], "relaxed_in": "r²SCAN+U (U = 1 eV on Cr)", "starting_structure": "a calculated one from the Alexandria database"}, "values": {"sites": {"Zn": {"Vzz_1e21_V_per_m2": -5.49, "asymmetry": 0.82, "Vzz_axis": "at 21° to its shortest bond (to O)", "isotope": "67Zn", "quadrupole_coupling_size_MHz": 16.2, "highest_NQR_line_MHz": 4.42}, "Cr1": {"Vzz_1e21_V_per_m2": 4.56, "asymmetry": 0.57, "isotope": "53Cr", "quadrupole_coupling_size_MHz": 16.6, "highest_NQR_line_MHz": 8.72}, "Cr2": {"Vzz_1e21_V_per_m2": 6.33, "asymmetry": 0.76, "isotope": "53Cr", "quadrupole_coupling_size_MHz": 23.0, "highest_NQR_line_MHz": 12.5}, "Si": {"Vzz_1e21_V_per_m2": 1.72, "asymmetry": 0.5}, "O1": {"Vzz_1e21_V_per_m2": 2.24, "asymmetry": 0.48, "isotope": "17O", "quadrupole_coupling_size_MHz": 1.39, "highest_NQR_line_MHz": 0.399}, "O2": {"Vzz_1e21_V_per_m2": 4.52, "asymmetry": 0.83, "isotope": "17O", "quadrupole_coupling_size_MHz": 2.8, "highest_NQR_line_MHz": 0.76}, "O3": {"Vzz_1e21_V_per_m2": -6.36, "asymmetry": 0.83, "isotope": "17O", "quadrupole_coupling_size_MHz": 3.93, "highest_NQR_line_MHz": 1.07}, "O4": {"Vzz_1e21_V_per_m2": -5.99, "asymmetry": 0.53, "isotope": "17O", "quadrupole_coupling_size_MHz": 3.71, "highest_NQR_line_MHz": 1.06}, "O5": {"Vzz_1e21_V_per_m2": 6.1, "asymmetry": 0.39, "isotope": "17O", "quadrupole_coupling_size_MHz": 3.78, "highest_NQR_line_MHz": 1.1}}}, "ground_state": {"method": "r²SCAN+U", "program": "dft", "energy_above_hull_meV_per_atom": 90, "magnetic_order": "ferromagnetic", "kind_of_order_is_decided_in_this_method": false}, "notes_on_the_results": {"notes": ["Where the asymmetry is near 1, Vzz's sign and axis say little.", "The remaining notes are on the crystal's structure and ground state.", "The magnetic order is undecided, since the lowest states are too close to rank with confidence.", "The gap depends on the order: in r²SCAN+U and on the same k-points, another state, with opposed spins and no net moment, has a gap that is 0.21 eV wider.", "The electrons with a U may settle in several states, and this is the lowest that a search found in this cell.", "In our tests on oxides of tetravalent or pentavalent Cr, so narrow a gap in r²SCAN with a U was typically a quarter of HSE06's. So it may be several times too narrow, though the only one that we could set against measurement was too wide."]}, "run_times": {"this_property": ["r²SCAN+U single point with electric field gradients (16 atoms, 280 k-points, spin-polarised): 34 s on 16 vCPUs (AMD EPYC)."]}}